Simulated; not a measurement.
{"formula": "YbIrGe", "space_group": "Pnma", "property": "magnetic ground state among collinear orders", "method": {"name": "r²SCAN", "program": "dft", "known_error": "On compounds of Ce, Yb and the actinides in our tests, it told rightly whether a magnet has a net moment or is an antiferromagnet in 29 of 41, and gave moments to 30 of 43 that have no magnetic order. Its competing phases and elements may have used any of our builds. Put on one zero, their energies agreed within 0.13 meV per atom in nine of ten, but about one magnetic run in fifty ended in another state."}, "notes": ["The moments are spins alone, and a site's is that within a sphere whose radius is about 0.4 of its atom's shortest bond.", "The values with spin–orbit coupling rest on a further run, with no atom moved and the spins started along c. All the others leave it out.", "r²SCAN binds trivalent Yb too weakly, by about 0.6 eV for each Yb atom beyond its usual error, and divalent YbCl₂ by 0.4, in our tests against measurement. It also puts Yb's filled 4f levels too high, which narrows the gap of a compound of divalent Yb or closes it."], "caution": "Some of these results are doubtful; see the notes after them.", "values": {"magnetic_order": "antiferromagnetic", "kind_of_order_is_decided_in_this_method": false, "net_moment_μB_per_formula_unit": 0.0, "site_moments_μB": {"Yb": [0.37, -0.37]}, "with_spin_orbit": {"sizes_of_spin_moments_μB": {"Yb": 0.26}}, "without_it_on_the_same_k_points": {"sizes_of_spin_moments_μB": {"Yb": 0.38}}, "list_of_orders": [{"order": "spins opposed in half of the Yb–Yb pairs at 3.48 Å, half at 3.61 Å and all at 4.29 Å", "energy_meV_per_magnetic_atom": -1.1}, {"order": "the ground state's order (spins opposed in none of the Yb–Yb pairs at 3.48 Å, all at 3.61 Å and none at 4.29 Å)", "energy_meV_per_magnetic_atom": -1.0}, {"order": "spins opposed in all of the Yb–Yb pairs at 3.48 Å, none at 3.61 Å and none at 4.29 Å", "energy_meV_per_magnetic_atom": -0.6}, {"order": "spins opposed in half of the Yb–Yb pairs at 3.48 Å, all at 3.61 Å and all at 4.29 Å", "energy_meV_per_magnetic_atom": -0.5}, {"order": "parallel spins", "energy_meV_per_magnetic_atom": 0}]}, "structure": {"cell": {"a": 6.958, "b": 4.288, "c": 7.381}, "sites": [["Yb", "4c", 0.0028, 0.25, 0.1857], ["Ir", "4c", 0.158, 0.25, 0.5643], ["Ge", "4c", 0.2973, 0.25, 0.8881]], "relaxed_in": "r²SCAN", "starting_structure": "a measured one from the Crystallography Open Database"}, "ground_state": {"method": "r²SCAN", "program": "dft", "energy_above_hull_meV_per_atom": 0}, "notes_on_the_results": {"notes": ["By their coarse meshes of k-points, the list's energies can be several meV off.", "The magnetic order is undecided, since the lowest states are too close to rank with confidence. One of them has a net moment of 0.4 μB per formula unit, and the values are for another. Spins are parallel out to 3.48 Å, and opposed in all of the Yb–Yb pairs at 3.61 Å and in none at 4.29 Å. The spins form alternating (100) layers, 3.5 Å apart. DFT often gives a metal weak moments that the real one lacks, so this one's may not be real.", "This is the lowest state found from 14 collinear starts. The list's distances and energies, per Yb, are from rougher runs with fewer k-points, on the structure relaxed from parallel spins. With the full k-points, and relaxed only where that promised a gain, this state lies 0.7 meV per Yb below parallel spins. Relaxing this order promised next to no gain, so its structure is the one to which the parallel start relaxed. The order that is lowest in the list has no final run to set against this one, so the pattern of the opposed spins is in doubt. The list leaves out further states, from −0.5 up.", "Spin–orbit coupling takes the ground state's density of states at the Fermi level from 1.57 to 2.09 per eV per atom. So large a change may come from a sharp peak, and is then unreliable."]}}